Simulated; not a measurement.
{"formula": "WO(P2O7)", "space_group": "C2/m", "property": "surface energy and band edges", "of": {"face": "(4 0 1)", "termination": "O, with 2 O at 1.09 Å, WP (out of WO2P) at 1.51 Å, 2 O at 2.30 Å, O at 2.91 Å, O at 3.01 Å, P at 3.19 Å, 2 O (out of WO2P) at 3.41 Å, 2 O at 4.11 Å, WO2P at 4.50 Å, P at 4.69 Å and O at 4.96 Å beneath it as cut"}, "method": {"name": "r²SCAN+rVV10 on a slab", "program": "dft"}, "notes": ["The cut isn't flat, but goes round some atoms.", "The cut breaks 2.3 P–O (1.59 Å) bonds per nm², for the two new faces together.", "The slab is bare and stoichiometric. A learned potential (PET-OMat) chose its cut and starting positions, from which r²SCAN+rVV10 relaxed it, with its middle held.", "The values leave out spin–orbit coupling.", "The remaining notes are on the crystal's structure and ground state.", "The gap in r²SCAN+rVV10 is typically 20 to 30% too narrow, by our tests."], "caution": "Some of these results are doubtful; see the notes after them.", "structure": {"cell": {"a": 15.392, "b": 5.148, "c": 6.901, "beta": 102.55}, "sites": [["W", "4i", 0.0996, 0, 0.2943], ["P", "4i", 0.3365, 0, 0.9531], ["P", "4i", 0.3406, 0, 0.3866], ["O", "4i", 0.0126, 0, 0.7554], ["O", "4i", 0.2424, 0, 0.3611], ["O", "4i", 0.24, 0, 0.8814], ["O", "4i", 0.3733, 0, 0.1872], ["O", "8j", 0.112, 0.2648, 0.1089], ["O", "8j", 0.1142, 0.2621, 0.5012]], "relaxed_in": "r²SCAN+rVV10", "starting_structure": "a calculated one from the Materials Project", "slab": {"atoms": 132, "thickness_A": 18.1, "surface_cell": {"a": 5.15, "b": 17.39, "gamma": 81.5}}}, "values": {"surface_energy_J_per_m2": null, "ionisation_energy_eV": null, "electron_affinity_eV": null}, "ground_state": {"method": "r²SCAN+rVV10", "program": "dft", "energy_above_hull_meV_per_atom": 0, "magnetic_order": "none"}, "notes_on_the_results": {"notes": ["More than 3.5 Å below the face, neighbouring atoms move 0.5 Å against each other as the slab relaxes, so it may no longer be a piece of this crystal. So its figures are unreliable, and none is given as a value."], "on_the_method": {"known_error": "None applies, since it gives no value."}}, "run_times": {"this_property": ["The learned potential PET-OMat, first guess at the structure, which DFT may not use (22 atoms): 11 s on 4 vCPUs (Intel Xeon).", "The learned potential PET-OMat, screening and relaxations of candidate slabs, 5 runs: from 2.6 min (at most 128 atoms, 1 face) to 17 min (at most 128 atoms, 14 faces) on 16 vCPUs, summing to 34 min.", "r²SCAN+rVV10 relaxation in a fixed cell, 6 runs (cell with vacuum): from 46 s (66 atoms, 6 k-points, 9 steps) to 8.2 min (132 atoms, 21 k-points, 15 steps) on 16 vCPUs (AMD EPYC), summing to 16 min.", "r²SCAN+rVV10 single point, 7 runs: from 19 s (66 atoms, 9 k-points, cell with vacuum) to 4.6 min (132 atoms, 44 k-points, cell with vacuum) on 16 vCPUs (AMD EPYC), summing to 11 min.", "r²SCAN+rVV10 single point, 2 runs (22 atoms): 14 s (42 k-points) and 16 s (48 k-points) on 4 vCPUs (AMD EPYC).", "r²SCAN+rVV10 single point with band energies, 2 runs (bands at 18 k-points, cell with vacuum): 1.8 min (110 atoms, 8 k-points) and 6.2 min (132 atoms, 44 k-points) on 16 vCPUs (AMD EPYC).", "r²SCAN+rVV10 single point with band energies, 2 runs (22 atoms, bands at 1 k-point): 10 s (36 k-points) and 11 s (48 k-points) on 4 vCPUs (AMD EPYC).", "HSE06 single point with band energies (22 atoms, 48 k-points, bands at 2 k-points): 21 s on 16 vCPUs (AMD EPYC).", "HSE06 single point (66 atoms, 9 k-points, cell with vacuum): 2.1 min on 16 vCPUs (AMD EPYC).", "Together these used 19 vCPU-hours.", "These runs were for 3 cuts of its faces together."]}}